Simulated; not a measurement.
{"formula": "MnTa2S6", "space_group": "P-1", "property": "band gap and magnetic moments under pressure", "method": {"name": "r²SCAN+rVV10, from cells of slightly less and more volume with the shape and atoms relaxed, at 0 K", "program": "dft", "known_error": "In our tests of r²SCAN on nine mostly stiff crystals without moments, the gap's dE/d ln V was on average 1.0 eV from the measured one and its dE/dP 7 meV per GPa, though a soft crystal's error per GPa can be many times that, and those tests say nothing of a magnet's slopes."}, "notes": ["Its molecules, chains or layers are only weakly bound to one another, so the modulus, and any slope per GPa, is rough.", "The slopes leave out spin–orbit coupling, which can change them.", "The remaining notes are on the crystal's structure and ground state.", "r²SCAN+rVV10 can choose the wrong magnetic order, or give one to a crystal that really has none."], "caution": "The crystal's structure or ground state is in some doubt; see the notes after the results.", "structure": {"cell": {"a": 3.447, "b": 7.203, "c": 8.105, "alpha": 75.71, "beta": 77.91, "gamma": 89.57}, "sites": [["Mn", "1a", 0, 0, 0], ["Ta", "2i", 0.3813, 0.675, 0.3079], ["S", "2i", 0.1674, 0.5778, 0.655], ["S", "2i", 0.1711, 0.0982, 0.657], ["S", "2i", 0.4981, 0.7482, 0.0084]], "relaxed_in": "r²SCAN+rVV10", "starting_structure": "a calculated one from the Alexandria database"}, "values": {"gap_slope_with_pressure_meV_per_GPa": -131, "gap_slope_with_log_volume_eV": 3.63, "least_direct_gap_slope_with_log_volume_eV": 3.32, "log_moment_slope_with_log_volume": 0.11, "hydrostatic_bulk_modulus_GPa": 27.8}, "ground_state": {"method": "r²SCAN+rVV10", "program": "dft", "energy_above_hull_meV_per_atom": 31, "band_gap_eV": 0.13, "band_gap_with_spin_orbit_eV": 0.13, "magnetic_order": "antiferromagnetic"}, "notes_on_the_results": {"notes": ["With 1% less and more volume (steps of 0.01 in ln V), and the shape and atoms relaxed, in the same magnetic order, the pressure changes by +0.29 and −0.27 GPa, which is a bulk modulus of 27.8 GPa. Each 1% of volume changes a by 0.12%, b by 0.55% and c by 0.43%, and the angles too.", "The r²SCAN+rVV10 gap changes by −37 meV when squeezed and by +35 meV when stretched, so dE/d ln V is 3.63 eV and dE/dP is −130.5 meV per GPa.", "The least direct gap changes by −34 meV when squeezed and by +33 meV when stretched, so its dE/d ln V is 3.32 eV and its dE/dP is −119.6 meV per GPa.", "The integral of the spin density's size, which is 0.54 μB per atom, changes by −0.12% when squeezed and by +0.10% when stretched, so d ln m/d ln V is 0.11.", "The remaining notes are on the crystal's structure and ground state.", "The crystal's relaxation began in space group C2/m with 9 atoms in the primitive cell, and didn't keep that symmetry.", "Calculated moments can open a gap as narrow as this crystal's in one that is really a metal, as r²SCAN's do in TaSe₂, though a real gap may also be wider."]}, "run_times": {"this_property": ["r²SCAN+rVV10 relaxation in a fixed cell, 11 runs (18 atoms, 120 k-points, spin-polarised): from 15 s (1 step) to 89 s (7 steps) on 16 vCPUs, summing to 9.1 min.", "r²SCAN+rVV10 single point with band energies, 3 runs (18 atoms, 120 k-points, spin-polarised): from 32 s (bands at 195 k-points) to 57 s (bands at 330 k-points) on 16 vCPUs (Intel Xeon), summing to 2.1 min.", "Together these used 3.0 vCPU-hours."]}}